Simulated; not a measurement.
{"formula": "Ti5VRh4", "space_group": "P4/mmm", "property": "magnetic moments under pressure", "method": {"name": "r²SCAN, from cells of slightly less and more volume with the shape and atoms relaxed, at 0 K", "program": "dft", "known_error": "In our tests of r²SCAN on three strongly magnetic metals, the net moment's fall with pressure was within 12% of the measured one in two of them, but three times too small in YFe₂, and in 29 crystals whose d ln m/d ln V was 1 or more, another meta-GGA found no magnetic order in half, and typically differed by a factor of two in the rest."}, "notes": ["The remaining notes are on the crystal's structure and ground state.", "r²SCAN can give a metal moments that are too large, or that the real one lacks, and can choose the wrong order."], "caution": "Some of these results are doubtful; see the notes after them.", "structure": {"cell": {"a": 3.118, "c": 15.248}, "sites": [["Ti", "1a", 0, 0, 0], ["Ti", "2g", 0, 0, 0.1986], ["Ti", "2g", 0, 0, 0.3998], ["V", "1d", 0.5, 0.5, 0.5], ["Rh", "2h", 0.5, 0.5, 0.099], ["Rh", "2h", 0.5, 0.5, 0.2947]], "relaxed_in": "r²SCAN", "starting_structure": "a calculated one from the Alexandria database"}, "values": {"log_moment_slope_with_log_volume": 3.61, "hydrostatic_bulk_modulus_GPa": 183}, "ground_state": {"method": "r²SCAN", "program": "dft", "energy_above_hull_meV_per_atom": 40, "magnetic_order": "antiferromagnetic"}, "notes_on_the_results": {"notes": ["With 2% less and more volume (steps of 0.02 in ln V), and the shape and atoms relaxed, in the same magnetic order, the pressure changes by +3.81 and −3.49 GPa, which is a bulk modulus of 183 GPa. Each 1% of volume changes a by 0.36% and c by 0.28%.", "The integral of the spin density's size, which is 0.21 μB per atom, changes by −7.31% when squeezed and by +7.14% when stretched, so d ln m/d ln V is 3.61.", "Its elastic constants didn't settle whether the structure is mechanically stable, and these results are for it with its symmetry kept.", "The remaining notes are on the crystal's structure and ground state.", "In its magnetic order, a distortion shifts atoms by up to 0.04 Å, which is averaged out in the structure that is given."]}, "run_times": {"this_property": ["r²SCAN relaxation in a fixed cell, 8 runs (40 atoms, 144 k-points, spin-polarised): from 4.4 min (5 steps) to 8.5 min (6 steps) on 16 vCPUs (AMD EPYC), summing to 46 min."]}}